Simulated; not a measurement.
{"title": "Diffusion of Na through RuTi, by Ru vacancies", "series": ["Guests in RuTi, on the Ru site", "Na in intermetallic compounds, on a host atom's site"], "method": "Plane-wave PAW DFT in our DFT code, in a neutral periodic cell of the ideal crystal, of fixed size, at 0 K, with no zero-point energy or spin–orbit coupling. The learned potential PET-OMat-S 1.0 proposed starting structures, and gives none of the values. r²SCAN relaxed them with quicker settings: a 2×2×2 k-mesh, a smearing of 0.2 eV, coarser grids, larger cores for a host's late metals, and plane waves that fade out around 390 eV. r²SCAN's energies are single points at those structures, on a 5×5×5 mesh (interpolated from a coarser one) with that cutoff at 450 eV and a search for lower electronic and magnetic states, and are extrapolated from a smearing of 0.1 eV to none. PBEsol, RPBE and optB86b-vdW gave single points on the coarse mesh, with spin only where r²SCAN has moments and with those structures stretched to each one's own lattice, and take r²SCAN's correction for the mesh.", "search": "The potential found 9 forms and tried 43 paths between them. r²SCAN then made 9 relaxations, screened the saddles that could matter by single points, and made 2 climbing-image elastic bands, from bent starts. No saddle's vibrations were calculated. The search allows one vacancy, within 5.6 Å of the guest, and at most one host atom on a wrong site, so it leaves out clusters of vacancies. This is diffusion through the perfect lattice, while in a real film grain boundaries are often much faster.", "definitions": "The migration barrier is the highest saddle of the lowest path found on which the guest can travel without end, over the defect's lowest form. The pair has to travel as a whole, so the vacancy must also get round the guest, or leave it and come back. A binding energy is positive where the two attract. The activation energies are the highest saddle over the lone guest on its site, with and without the cost of making the vacancy, and hold at low temperature while few guests are paired. But where a vacancy costs less than the binding energy, most guests on these sites are paired in equilibrium, so the one with equilibrium vacancies counts from the pair, and equals the migration barrier. Clusters aren't allowed for. A guest that prefers another sort of site has to pay that difference too. A removed host atom goes to a reservoir at either of two limits. Each is where the host meets that pure element (hexagonal close-packed Ru; hexagonal close-packed Ti) or, if that comes first, where the other element's vacancies cost nothing. Each method has its own limits, which are named as in r²SCAN. These are outer bounds, which ignore antisites, the host's other compounds and any that the guest would form. A relaxation volume is by how much the defect would swell a free crystal, and directions are on the conventional cell's three axes.", "known_errors": "Against measurements, the main method's activation energies with equilibrium vacancies, taken at a pure element's chemical potential or midway between the two and not at these records' narrower limits, were 51% off on average (2.25 eV, and at worst 101% too high, for Mo in MoSi₂) for 10 cases in TiC, ZrC, NbC, NiAl, MoSi₂, TiSi₂, CoSi₂ and TiN, and 9 were too high. That misses our mark for the values. The other functionals erred alike. The cell's size and the search's limits explain a part. The rest, which wasn't tested, is probably that real samples are off stoichiometry, and diffuse by clusters of defects or along boundaries. So diffusion in a real film may be many decades faster. The barrier wasn't checked apart from the other terms. In tests, a final mesh 1.6 times as dense moved 9 barriers by 0.01 eV on average (0.4% of their size, and 0.03 eV at most), and 21 vacancies' formation energies by 0.03 eV on average (1.4% of their size, and 0.13 eV at most). Cells of twice the size moved 14 barriers by 0.09 eV on average (3.0% of their size, and 0.39 eV at most), and 12 vacancies' formation energies by 0.07 eV on average (2.3% of their size, and 0.29 eV at most). VASP in our DFT code's place moved 7 barriers by 0.01 eV on average (0.3% of their size, and 0.02 eV at most), and 4 vacancies' formation energies by 0.01 eV on average (0.3% of their size, and 0.02 eV at most). The search can miss a lower path or form. Of 53 routes that a test searched again, twice as hard and with other potentials, 4 ended with a saddle or a resting form over 0.1 eV lower, and 2 with one that much higher, by up to 23% of the barrier. Binding energies are less sure in proportion. The denser mesh moved 7 of them by 0.03 eV on average (9% of their size, and 0.06 eV at most), and the larger cells moved 10 by 0.04 eV (10%, and 0.14 eV at most).", "doubts": ["Some of these results are doubtful; see the notes after them."], "host": {"name": "RuTi", "structure": "CsCl type", "space_group": "Pm-3m (221)", "r²SCAN lattice constants, Å": [3.066, 3.066, 3.066], "r²SCAN bulk modulus, GPa": 229, "supercell": "108 sites, at least 13.01 Å from their images", "formation energy, eV per atom": {"r²SCAN": -0.85, "PBEsol": -0.75, "RPBE": -0.74, "optB86b-vdW": -0.76}, "r²SCAN mean Bader charges, e": {"Ru": -1.45, "Ti": 1.45}, "r²SCAN chemical potentials, in eV from the pure elements'": {"Ru-rich": {"Ru": 0.0, "Ti": -1.7}, "Ti-rich": {"Ru": -1.7, "Ti": 0.0}}}, "values": {"migration barrier, eV": {"r²SCAN": 4.1, "PBEsol": 3.99, "RPBE": 3.74, "optB86b-vdW": 3.91}, "vacancy's formation energy, eV": {"against pure Ru": {"r²SCAN": 2.89, "PBEsol": 2.72, "RPBE": 2.51, "optB86b-vdW": 2.67}, "Ru-rich": {"r²SCAN": 2.89, "PBEsol": 2.72, "RPBE": 2.51, "optB86b-vdW": 2.67}, "Ti-rich": {"r²SCAN": 1.19, "PBEsol": 1.21, "RPBE": 1.03, "optB86b-vdW": 1.14}}, "activation energy with equilibrium vacancies, eV": {"Ru-rich": {"r²SCAN": 6.93, "PBEsol": 6.64, "RPBE": 6.2, "optB86b-vdW": 6.51}, "Ti-rich": {"r²SCAN": 5.24, "PBEsol": 5.13, "RPBE": 4.72, "optB86b-vdW": 4.98}}, "binding energy of the lowest pair, eV": {"r²SCAN": 0.05, "PBEsol": 0.07, "RPBE": 0.05, "optB86b-vdW": 0.07}, "activation energy at a fixed concentration of vacancies, eV": {"r²SCAN": 4.04, "PBEsol": 3.92, "RPBE": 3.69, "optB86b-vdW": 3.84}, "r²SCAN binding energy of a pair 5.31 Å apart, eV": 0.05, "the path's highest hop that moves the guest": {"in which": "the guest moves 3.05 Å", "its top over the lowest pair, eV": {"r²SCAN": 1.61, "PBEsol": 1.64, "RPBE": 1.56, "optB86b-vdW": 1.69}}, "directions": "That barrier is for travel in all three dimensions.", "agreement": "r²SCAN, PBEsol, RPBE and optB86b-vdW put the migration barrier from 3.74 to 4.10 eV, a spread of 9% of r²SCAN's value."}, "rates": {"about": "Each is log₁₀ of a rate in s⁻¹, as ν exp(−E/kT) with that functional's energy. ν is 4.5 THz, the frequency in a sine-shaped well of the limiting hop's r²SCAN height, length and mass. That leaves out the entropy and the number of equivalent hops, which can add two or more decades, and an error of 0.1 eV is 0.75 decades at 400 °C.", "one pair's passages over the highest saddle": {"100 °C": {"r²SCAN": -42.7, "PBEsol": -41.3, "RPBE": -37.9, "optB86b-vdW": -40.2}, "400 °C": {"r²SCAN": -18.0, "PBEsol": -17.2, "RPBE": -15.4, "optB86b-vdW": -16.6}, "800 °C": {"r²SCAN": -6.6, "PBEsol": -6.1, "RPBE": -4.9, "optB86b-vdW": -5.7}}}, "the lowest form, in r²SCAN": {"form": "The guest is on a site of Ru, 0.03 Å from its centre. Empty site: Ru (5.3 Å from the guest).", "guest's nearest atoms' distances, Å": {"Ti": [2.68, 2.68, 2.68, 2.71, 2.71, 2.71, 2.72, 2.75], "Ru": [3.06, 3.06, 3.06, 3.09, 3.09, 3.09]}, "guest's Bader charge, e": 0.68, "guest's Bader volume, Å³": 6.7, "guest's moment, μB": 0.0, "relaxation volume, Å³": 1.4, "atoms around the guest (x y z from it, Å)": "Ti 1.56 1.54 1.54; Ti -1.54 1.54 -1.56; Ti -1.54 -1.57 1.54; Ti 1.57 -1.58 1.54; Ti 1.57 1.54 -1.57; Ti -1.54 -1.58 -1.57; Ti 1.57 -1.57 -1.57; Ti -1.59 1.59 1.59; Ru 0.01 -0.02 3.06; Ru 0.01 3.06 -0.01; Ru -3.06 -0.02 -0.01; Ru 0.02 -0.02 -3.09; Ru 3.09 -0.02 -0.02; Ru 0.02 -3.09 -0.02"}, "the highest saddle, in r²SCAN": {"on a hop in which": "an atom of Ru moves 3.1 Å", "that atom's nearest atoms' distances, Å": {"Ti": [2.33, 2.33, 2.37, 2.37]}, "guest's nearest atoms' distances, Å": {"Ti": [2.71, 2.71, 2.72, 2.72, 2.73, 2.73, 2.74, 2.74], "Ru": [3.02, 3.1, 3.11, 3.11, 3.15, 3.24]}, "guest's Bader charge, e": 0.68, "guest's Bader volume, Å³": 6.9, "guest's moment, μB": 0.0, "relaxation volume, Å³": 7.2, "atoms around the guest (x y z from it, Å)": "Ti -1.55 -1.76 1.35; Ti -1.55 1.76 1.35; Ti 1.59 1.58 1.53; Ti 1.59 -1.58 1.53; Ti -1.51 1.56 -1.66; Ti -1.51 -1.56 -1.66; Ti 1.59 -1.54 -1.62; Ti 1.59 1.55 -1.62; Ru -3.02 0.00 -0.08; Ru 3.09 0.00 -0.06; Ru 0.04 -3.11 -0.10; Ru 0.04 3.11 -0.10; Ru 0.04 0.00 -3.15; Ru -1.50 0.00 2.87"}, "path": {"about": "Energies here are r²SCAN's with the quicker settings, over form A, which is the lowest with the final ones. These hops can be repeated without end, and each round advances the guest by 1.77 Å along [1 -1 -1] on average.", "forms": {"A": {"energy, eV": 0.0, "form": "The guest is on a site of Ru, 0.03 Å from its centre. Empty site: Ru (5.3 Å from the guest)."}, "B": {"energy, eV": 0.05, "form": "The guest is on a site of Ru, 0.02 Å from its centre. Empty site: Ru (4.3 Å from the guest)."}, "C": {"energy, eV": 0.51, "form": "The guest is on a site of Ru, 0.01 Å from its centre. Empty site: Ru (3.1 Å from the guest)."}}, "hops": [{"from": "B", "to": "C", "in which": "an atom of Ru moves 3.1 Å", "top, eV": 4.07}, {"from": "C", "to": "C", "in which": "the guest moves 3.05 Å", "top, eV": 1.6}, {"from": "C", "to": "B", "in which": "an atom of Ru moves 3.1 Å", "top, eV": 4.07}]}, "notes_on_the_results": {"doubts": ["A host atom's hop limits the path, and atoms can take wrong sites well under its top. Cycles with two host atoms on wrong sites weren't tried, so the barrier is an upper bound."]}, "run_times": ["r²SCAN relaxation of the perfect supercell, in our DFT code (108 atoms): 68 s on 16 vCPUs (AMD EPYC).", "r²SCAN single points at the full cutoff, on the fine mesh with a search for lower electronic states, and on the coarse mesh, in our DFT code, 2 runs (107 to 108 atoms): 961 to 1,206 s each on 16 vCPUs (AMD EPYC).", "single points in PBEsol, RPBE, optB86b-vdW, in our DFT code, 2 runs (107 to 108 atoms): 183 to 217 s each on 8 vCPUs (AMD EPYC).", "relaxations of a reference crystal or molecule in each functional, in our DFT code, 8 runs (2 atoms): 6 to 15 s each on 8 vCPUs (AMD EPYC).", "a search for forms and paths with the learned potential PET-OMat-S 1.0, which only proposes structures (107 atoms): 250 s on 8 vCPUs (AMD EPYC).", "a stretch of the search for the lowest path, which is many r²SCAN relaxations and elastic bands, in our DFT code (107 atoms): 65 s on one H100.", "r²SCAN single points at the full cutoff, on the fine mesh with a search for lower electronic states, and on the coarse mesh, in our DFT code, 5 runs (107 to 108 atoms): 41 to 52 s each on one H100.", "single points in PBEsol, RPBE, optB86b-vdW, in our DFT code, 2 runs (107 to 108 atoms): 11 to 27 s each on one H100.", "a search for single sites' forms with the learned potential PET-OMat-S 1.0, which only proposes structures, 2 runs (107 to 108 atoms): 41 to 382 s each on 4 vCPUs (AMD EPYC).", "r²SCAN relaxations of one site, in our DFT code, 2 runs (107 to 108 atoms): 60 to 117 s each on 8 vCPUs (AMD EPYC, AMD EPYC 9755)."]}